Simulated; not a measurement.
{"formula": "Ba2CuO3", "space_group": "Immm", "property": "core-level shift in X-ray photoemission", "of": {"line": "O 1s", "reference": "IrO₂, in space group 136"}, "method": {"name": "r²SCAN without spin–orbit coupling, with a core electron taken out of one atom in a supercell of 72 atoms, and the valence electrons relaxed (ΔSCF). Our own script subtracts the reference crystal's result", "program": "VASP 6.6.1, with our DFT code and pydefect 0.10.1 for a charged supercell's images", "known_error": "Our only tests on magnets were ten lines of Fe, Co, Ni, NiO, Co₃Sn₂S₂, CuBi₂O₄ and VN (to which r²SCAN gives moments), of which divalent Cu's lay 1.5 eV below the measured one, and the others from 0.7 below to 0.4 above, while in ionic oxides without moments most lines were about 1 eV too high."}, "notes": ["The spins were started in the crystal's antiferromagnetic order. The reference, IrO₂, is calculated with no moments allowed, so any shift includes what the moments themselves do.", "The hole leaves the supercell charged. The screening part includes a correction of +0.27 eV for its periodic images, with the electrons' permittivity of 4.4 to 14.6 that our DFT code gives in PBEsol+U.", "Counted from the valence band's top, as the known error's measurements of such crystals are too, a shift tells as much of that top as of the atom's charge. Counted from the Fermi level, as most spectra are, the line would lie higher by up to that top's real distance from the conduction band. The top is r²SCAN's, whose error differs between kinds of state, so a small shift between two crystals with unlike tops may be the functional's.", "The sites of O are numbered as the structure lists them, and a value without a site is the mean over its atoms.", "A positive shift is a higher binding energy than the reference's. The initial-state part is from the level's depth in the ground state, and the screening part is positive where the hole is screened less well than in the reference. Satellites, vibrations and surfaces are left out.", "The level's depth is from the crystal's own cell, and the screening part from two runs of the supercell with the same settings, with the hole and without. There the hole's atom is a species of its own, and the others may have softer PAW files.", "The reference was calculated at its measured structure.", "The remaining notes are on the crystal's structure and ground state.", "r²SCAN can choose the wrong magnetic order, or give one to a crystal that really has none."], "caution": "The crystal's structure or ground state is in some doubt; see the notes after the results.", "values": {"binding_energy_from_the_valence_band_top_eV": 528.17, "binding_energy_shift_eV": -1.83, "initial_state_part_eV": -2.52, "screening_part_eV": 0.69, "binding_energy_from_the_valence_band_top_by_site_eV": {"O1": 528.22, "O2": 528.15}, "binding_energy_shift_by_site_eV": {"O1": -1.78, "O2": -1.85}, "initial_state_part_by_site_eV": {"O1": -2.31, "O2": -2.62}, "screening_part_by_site_eV": {"O1": 0.53, "O2": 0.77}, "counted_from": "the valence band's top", "reference_counted_from": "the Fermi level"}, "structure": {"cell": {"a": 3.802, "b": 4.105, "c": 13.091}, "sites": [["Ba", "4i", 0, 0, 0.3544], ["Cu", "2a", 0, 0, 0], ["O", "2d", 0.5, 0, 0.5], ["O", "4i", 0, 0, 0.1469]], "relaxed_in": "r²SCAN", "starting_structure": "a calculated one from the Materials Project"}, "ground_state": {"method": "r²SCAN", "program": "our DFT code", "energy_above_hull_meV_per_atom": 0, "magnetic_order": "antiferromagnetic"}, "notes_on_the_results": {"notes": ["The remaining notes are on the crystal's structure and ground state.", "Without a U, the gap in r²SCAN of a compound with moments on an open d shell can be several times too narrow."]}, "run_times": {"this_property": ["Our DFT code, PBEsol+U DFPT permittivity and Born charges with their ground state (12 atoms, 160 k-points, 640-point k-mesh for the field's response in a reduced basis, spin-polarised): 9.0 min on 16 vCPUs (AMD EPYC).", "pydefect, image-charge correction: 2 s on 4 vCPUs (Intel Xeon).", "Its runs, timed or not, include those on its reference."]}}